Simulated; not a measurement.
{"formula": "Ca2MgSi2O7", "space_group": "P-42_1m", "property": "surface energy and band edges", "of": {"face": "(1 0 0)", "termination": "O, with Ca at 1.15 Å beneath it as cut"}, "method": {"name": "r²SCAN on a slab, with HSE06 for the band edges that are marked so", "program": "dft", "known_error": "In our tests on ten faces, ionisation energies were on average 0.4 eV off in HSE06 and 0.8 in r²SCAN, and up to 1.1 and 1.7 too low (MgO), and seven faces' affinities 0.3 and 0.4 eV off on average, and up to 0.9 and 1.2; the surface energy is untested."}, "notes": ["The band edges are the crystal's own, and leave out the face's states in the gap.", "The cut isn't flat, but goes round some atoms.", "The cut breaks 15.4 Ca–O (2.40 to 2.45 Å) and 5.1 Mg–O (1.92 Å) bonds per nm², for the two new faces together.", "The slab is bare and stoichiometric. A learned potential (PET-OMat) chose its cut and starting positions, from which r²SCAN relaxed it, with its middle held. A reconstruction may have been missed.", "The remaining notes are on the crystal's structure and ground state.", "The gap in r²SCAN is typically 20 to 30% too narrow, by our tests."], "caution": "Some of these results are doubtful; see the notes after them.", "structure": {"cell": {"a": 7.821, "c": 4.984}, "sites": [["Ca", "4e", 0.1682, 0.6682, 0.4956], ["Mg", "2a", 0, 0, 0], ["Si", "4e", 0.3591, 0.8591, 0.0689], ["O", "2c", 0, 0.5, 0.8141], ["O", "4e", 0.3582, 0.8582, 0.7477], ["O", "8f", 0.0819, 0.1847, 0.7813]], "relaxed_in": "r²SCAN", "starting_structure": "a calculated one from the Materials Project", "slab": {"atoms": 72, "thickness_A": 23.5, "surface_cell": {"a": 4.98, "b": 7.82, "gamma": 90.0}}}, "values": {"surface_energy_J_per_m2": 1.42, "ionisation_energy_eV": 7.67, "electron_affinity_eV": 2.45, "ionisation_energy_hse06_eV": 8.48, "electron_affinity_hse06_eV": 2.2, "gap_at_face_eV": 3.95, "filled_surface_states_above_valence_top_eV": 1.16, "empty_surface_states_below_conduction_bottom_eV": 0.12, "tensile_surface_stress_averaged_over_directions_N_per_m": 0.8, "outer_atoms_move_out_from_slab_middle_A": {"O": -0.25}}, "ground_state": {"method": "r²SCAN", "program": "dft", "energy_above_hull_meV_per_atom": 21, "magnetic_order": "none"}, "notes_on_the_results": {"notes": ["Relaxing moves O atoms by up to 1.2 Å, so the values are of a face that has rearranged, and may no longer end as it was cut."]}, "run_times": {"this_property": ["The learned potential PET-OMat, first guess at the structure, which DFT may not use (24 atoms): 10 s on 4 vCPUs (Intel Xeon).", "The learned potential PET-OMat, screening and relaxations of candidate slabs, 3 runs (at most 128 atoms): from 2.2 min (1 face) to 15 min (12 faces) on 16 vCPUs, summing to 23 min.", "r²SCAN relaxation in a fixed cell (72 atoms, 6 k-points, cell with vacuum, 6 steps): 5 s on one H100 GPU.", "r²SCAN relaxation in a fixed cell, 4 runs (cell with vacuum): from 38 s (48 atoms, 12 k-points, 7 steps) to 3.1 min (120 atoms, 6 k-points, 10 steps) on 16 vCPUs (AMD EPYC), summing to 5.7 min.", "r²SCAN relaxation in a fixed cell (72 atoms, 9 k-points, cell with vacuum, 5 steps): 2.1 min on 4 vCPUs (Intel Xeon Platinum 8259CL).", "r²SCAN single point, 7 runs: from 14 s (24 atoms, 54 k-points) to 97 s (72 atoms, 9 k-points, cell with vacuum) on 4 vCPUs, summing to 5.0 min.", "r²SCAN single point, 4 runs (cell with vacuum): from 28 s (48 atoms, 15 k-points) to 64 s (120 atoms, 9 k-points) on 16 vCPUs (AMD EPYC), summing to 2.7 min.", "r²SCAN single point with band energies, 3 runs (cell with vacuum): from 60 s (120 atoms, 9 k-points, bands at 10 k-points) to 4.0 min (120 atoms, 9 k-points, bands at 14 k-points) on 16 vCPUs (AMD EPYC), summing to 6.4 min.", "r²SCAN single point with band energies, 2 runs (24 atoms, bands at 1 k-point): 12 s (16 k-points) and 16 s (45 k-points) on 4 vCPUs (AMD EPYC).", "HSE06 single point (24 atoms, 16 k-points): 11 s on 16 vCPUs (Intel Xeon 6975P-C).", "HSE06 single point, 2 runs (cell with vacuum): 7.8 min (48 atoms, 6 k-points) and 18 min (72 atoms, 4 k-points) on 16 vCPUs (AMD EPYC).", "Together these used 17 vCPU-hours and 5 s of an H100.", "These runs were for 3 cuts of its faces together."]}}